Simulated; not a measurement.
{"formula": "NbMo3Mn8", "space_group": "P3m1", "property": "Bader charges", "method": {"name": "r²SCAN, with Bader's analysis of the density", "program": "our DFT code", "known_error": "In our tests on over 100 crystals, our DFT code's and VASP's mean charges of an element differed by 0.01 e in the median, and by about 0.3 e at most, in perchlorates, where our DFT code's match a calculation with all the electrons."}, "notes": ["Sites are numbered by element in the order of the structure's list, and are given only where an element's atoms differ by 0.05 e or more.", "A Bader charge is not an oxidation state: in a salt it's usually smaller, and in an alloy it also counts how the atoms share the space.", "Our own script averages the atoms' charges, and gives any maximum of the density on a bond between two like atoms of a non-metal or metalloid to those atoms.", "Electrons between the atoms, as in an electride, count as an atom's unless the density has a maximum there.", "The remaining notes are on the crystal's structure and ground state.", "r²SCAN can give a metal moments that are too large, or that the real one lacks, and can choose the wrong order."], "caution": "The crystal's structure or ground state is in some doubt; see the notes after the results.", "values": {"mean_charges_e": {"Nb": 0.82, "Mo": 0.04, "Mn": -0.12}, "charges_of_unlike_sites_e": {"Mo1": 0.03, "Mo2": 0.1, "Mo3": -0.02, "Mn1": -0.15, "Mn2": -0.25, "Mn3": -0.11, "Mn4": -0.07}, "mean_basin_volumes_Å3": {"Nb": 15.1, "Mo": 17.1, "Mn": 12.6}}, "structure": {"cell": {"a": 4.95, "c": 7.865}, "sites": [["Nb", "1a", 0, 0, 0], ["Mo", "1a", 0, 0, 0.359], ["Mo", "1b", "1/3", "2/3", 0.5004], ["Mo", "1b", "1/3", "2/3", 0.8508], ["Mn", "1c", "2/3", "1/3", 0.4279], ["Mn", "1c", "2/3", "1/3", 0.9275], ["Mn", "3d", 0.4936, 0.5064, 0.1804], ["Mn", "3d", 0.8396, 0.1604, 0.6757]], "relaxed_in": "r²SCAN", "starting_structure": "a calculated one from the Alexandria database"}, "ground_state": {"method": "r²SCAN", "program": "our DFT code", "energy_above_hull_meV_per_atom": 86, "magnetic_order": "antiferromagnetic"}, "notes_on_the_results": {"notes": ["The remaining notes are on the crystal's structure and ground state.", "A non-collinear magnetic order, of which none was calculated, is likely to be lower.", "In its magnetic order, a distortion strains the crystal by up to 1.0% and shifts atoms by up to 0.07 Å, which is averaged out in the structure that is given."]}, "run_times": {"this_property": ["Our DFT code, r²SCAN single point with Bader charges (24 atoms, 280 k-points, spin-polarised): 3.0 min on 16 vCPUs (AMD EPYC)."]}}